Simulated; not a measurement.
{"material": "WTe₂ on PbI₂", "family": "stacked monolayers of unlike semiconductors", "design": {"first": "PbI2", "second": "WTe2"}, "what": "The band offsets of one monolayer on another. The barrier for an electron is the second sheet's conduction edge less the first's, and for a hole the first's valence edge less the second's. Where a sheet's two faces are of different elements, the one named last faces the other sheet. A polar sheet's free structure may be given either way up. No sheet's stability was tested. Structures are Cartesian, in Å.", "method": "The programs are VASP 6.6.1 (our patched build r9) and our DFT code, both without spin polarisation. Each free sheet is relaxed in r²SCAN+rVV10 in VASP, within its structure type, after a rough relaxation in PBEsol. Its band edges against the vacuum are from HSE06 in VASP, plus a shift by spin–orbit coupling. Its r²SCAN edges, which are given for comparison, are also VASP's, without the coupling. For PbI₂, the spin–orbit shift is the difference between HSE06's bands with and without the coupling, in our DFT code. That sheet's bands are then interpolated onto a finer k-mesh, with the help of r²SCAN's bands with the coupling, also from our DFT code. For WTe₂, the spin–orbit shift is from r²SCAN in VASP. A slightly strained common cell gives the spacing, the binding and the dipole that joining makes, which is added to the offsets. The stack is relaxed in r²SCAN+rVV10 in VASP, with no dipole correction. Its binding and dipole are from single points in r²SCAN+rVV10 in our DFT code, with a dipole correction and without spin–orbit coupling. The common cell stands for a twisted or incommensurate stack, on which the spacing and binding depend. The sheets' mixing of states and screening of each other are left out, as are excitons, and an alloy is one ordered cell. The check against measurements used only VASP, with spin–orbit shifts from r²SCAN, so the steps in our DFT code are untested against measurement.", "check_against_measurements": {"summary": "No barrier for electrons was scored against a measurement in this family. Five between dichalcogenides of Mo, W or Pt were missed by 0.07 eV on average (Baranowski 2017, Li 2021, Catanzaro 2023, Zhao 2024, Zhang 2025). The one that was found for another sheet, from MoS₂ into BN, is converted from two measurements for holes that disagree (Xing 2020, Huberich 2026), and the calculation is 1.3 eV under their mean. The barrier for holes failed its check, mostly through doubtful measurements that it missed by up to 2.8 eV, as from WSe₂ into SnS₂ (Zribi 2019). It was 0.4 to 0.5 eV too small into BN from three dichalcogenides (Ulstrup 2019, Sushko 2020, Magorrian 2022), and 0.4 too large from MoSe₂ into PbI₂ (Xiao 2020). From WS₂ into GaS it is 0.97 eV, against 0.58 for stoichiometric GaS and 0.92 for a sulphur-poor film (Lu 2021). The least change below is a guess from those misses. No binding energy was checked.", "properties": {"barrier for electrons": {"bar": "unchecked", "least_change_taken_as_resolved": "0.6 eV"}}, "failed": {"barrier for holes": "an error in a change of 1.12 eV, against a bar of 0.35 and 1.07 for predicting no change, mostly through three doubtful measurements among nine"}}, "warnings": ["This is the prismatic form of WTe₂. The monolayer that is grown has the distorted 1T′ structure instead, with a far smaller gap (Tang et al., arXiv:1703.03151)."], "first": {"name": "PbI2", "formula": "PbI2", "structure_type": "octahedra, like CdI₂", "edges_against_the_facing_vacuum_eV": {"r2SCAN": {"valence": -6.648, "conduction": -3.652}, "HSE06": {"valence": -6.923, "conduction": -3.611}, "HSE06_with_spin_orbit_shift": {"valence": -6.747, "conduction": -4.297}}, "edges_in_this_cell's_zone": ["0.29 Å⁻¹ from Γ", "Γ"], "gap_eV": 2.45, "least_direct_gap_eV": 2.702, "vacuum_rise_from_far_to_facing_side_eV": 0.0, "before_relaxing": {"symbols": ["I", "Pb", "I"], "cell": [[4.4902, 0.0, 0.0], [-2.2451, 3.888627, 0.0], [0.0, 0.0, 17.543427]], "positions": [[0.0, 2.592418, 7.0], [0.0, 0.0, 8.771713], [2.2451, 1.296209, 10.543427]]}, "relaxed": {"symbols": ["I", "Pb", "I"], "cell": [[4.564774, 0.0, 0.0], [-2.282387, 3.95321, 0.0], [0.0, 0.0, 17.767776]], "positions": [[-0.0, 2.635473, 7.0], [-0.0, 0.0, 8.883888], [2.282387, 1.317737, 10.767776]]}}, "second": {"name": "WTe2", "formula": "WTe2", "structure_type": "trigonal prisms, like MoS₂", "edges_against_the_facing_vacuum_eV": {"r2SCAN": {"valence": -4.834, "conduction": -3.668}, "HSE06": {"valence": -4.999, "conduction": -3.532}, "HSE06_with_spin_orbit_shift": {"valence": -4.718, "conduction": -3.578}}, "edges_in_this_cell's_zone": ["K", "K"], "gap_eV": 1.139, "least_direct_gap_eV": 1.139, "vacuum_rise_from_far_to_facing_side_eV": -0.0, "before_relaxing": {"symbols": ["Te", "W", "Te"], "cell": [[3.6025, 0.0, 0.0], [-1.80125, 3.119857, 0.0], [0.0, 0.0, 17.598054]], "positions": [[-0.0, 2.079904, 7.0], [0.0, 0.0, 8.799027], [-0.0, 2.079904, 10.598054]]}, "relaxed": {"symbols": ["Te", "W", "Te"], "cell": [[3.541878, 0.0, 0.0], [-1.770939, 3.067357, 0.0], [0.0, 0.0, 17.598324]], "positions": [[-0.0, 2.044904, 7.0], [-0.0, 0.0, 8.799162], [-0.0, 2.044904, 10.598324]]}}, "alignment": "type II, with electrons in PbI₂ and holes in WTe₂, 0.40 eV apart", "barriers_from_first_into_second_eV": {"electron": 0.738, "hole": -2.049}, "stack": {"principal_strains": [[0.0133, 0.0133], [-0.0128, -0.0128]], "spacing_A": 3.872, "rigid_binding_meV_per_A2": 11.59, "rise_of_second_sheet_by_the_dipole_eV": 0.019, "before_relaxing": {"symbols": ["I", "Pb", "I", "I", "Pb", "I", "I", "Pb", "I", "I", "Pb", "I", "Te", "W", "Te", "Te", "W", "Te", "Te", "W", "Te", "Te", "W", "Te", "Te", "W", "Te", "Te", "W", "Te", "Te", "W", "Te"], "cell": [[9.251026, 0.0, 0.0], [-4.625512, 8.011624, 0.0], [0.0, 0.0, 24.9931]], "positions": [[0.0, 2.670541, 7.0], [0.0, 0.0, 8.883888], [2.312756, 1.335271, 10.767776], [-2.312756, 6.676353, 7.0], [-2.312756, 4.005812, 8.883888], [0.0, 5.341083, 10.767776], [4.625513, 2.670541, 7.0], [4.625513, 0.0, 8.883888], [6.938269, 1.335271, 10.767776], [2.312757, 6.676353, 7.0], [2.312757, 4.005812, 8.883888], [4.625513, 5.341083, 10.767776], [4.935513, 2.840542, 17.9931], [5.596301, 4.748071, 16.193938], [4.935513, 2.840542, 14.394776], [0.970788, 7.418612, 17.9931], [6.257088, 1.314518, 16.193938], [0.970788, 7.418612, 14.394776], [1.631576, 3.98506, 17.9931], [2.292363, 5.892588, 16.193938], [1.631576, 3.98506, 14.394776], [2.292363, 0.551507, 17.9931], [2.95315, 2.459035, 16.193938], [2.292363, 0.551507, 14.394776], [-1.672362, 5.129577, 17.9931], [-1.011575, 7.037106, 16.193938], [-1.672362, 5.129577, 14.394776], [8.239451, 1.696024, 17.9931], [-0.350787, 3.603553, 16.193938], [8.239451, 1.696024, 14.394776], [4.274726, 6.274095, 17.9931], [0.31, 0.17, 16.193938], [4.274726, 6.274095, 14.394776]]}, "relaxed": {"symbols": ["I", "Pb", "I", "I", "Pb", "I", "I", "Pb", "I", "I", "Pb", "I", "Te", "W", "Te", "Te", "W", "Te", "Te", "W", "Te", "Te", "W", "Te", "Te", "W", "Te", "Te", "W", "Te", "Te", "W", "Te"], "cell": [[9.251026, 0.0, 0.0], [-4.625512, 8.011624, 0.0], [0.0, 0.0, 25.226198]], "positions": [[0.000871, 2.668502, 7.000743], [-0.000521, 0.00066, 8.854663], [2.313324, 1.348732, 10.70736], [-2.314835, 6.675808, 7.001292], [-2.314733, 4.006072, 8.858436], [0.00408, 5.34181, 10.724382], [4.62675, 2.670186, 7.0], [4.628846, 0.001118, 8.857775], [6.928163, 1.332403, 10.720692], [2.313507, 6.679476, 7.000648], [2.312865, 4.003933, 8.857357], [4.631884, 5.329927, 10.712673], [4.936555, 2.839686, 18.220712], [5.594372, 4.746924, 16.405179], [4.93509, 2.840916, 14.577858], [0.972389, 7.420331, 18.223064], [6.256543, 1.315182, 16.400831], [0.970234, 7.418155, 14.581625], [1.631779, 3.98385, 18.222717], [2.288432, 5.891358, 16.405642], [1.634183, 3.983529, 14.580411], [2.295367, 0.552103, 18.225767], [2.955064, 2.461084, 16.404267], [2.291, 0.543714, 14.601969], [-1.673139, 5.127837, 18.222949], [-1.007959, 7.032692, 16.408558], [-1.677489, 5.129448, 14.586178], [8.236404, 1.699652, 18.224227], [-0.34871, 3.605757, 16.403713], [8.247345, 1.697319, 14.589799], [4.272349, 6.271597, 18.226198], [0.306971, 0.17148, 16.415823], [4.271235, 6.282581, 14.59702]]}}, "run_times": ["HSE06 bands of a free sheet in our DFT code, on 12×12 k-points (3 atoms): 80 s on 16 vCPUs (Intel Xeon).", "HSE06 bands of a free sheet with spin–orbit coupling in our DFT code, on 12×12 k-points (3 atoms): 552 s on 16 vCPUs (Intel Xeon).", "r²SCAN bands of a free sheet with spin–orbit coupling in our DFT code, on 24×24 k-points (3 atoms): 36 s on 16 vCPUs (Intel Xeon).", "single point in r²SCAN+rVV10, in our DFT code, 3 runs (12 to 33 atoms): 20 to 65 s each on 8 vCPUs (AMD EPYC, Intel Xeon)."]}